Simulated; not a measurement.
{"formula": "C12H12BrP", "space_group": "C2/m", "property": "orbital make-up of the electronic states", "method": {"name": "r²SCAN+rVV10, with Löwdin's projections of the states", "program": "our DFT code", "known_error": "In our tests on 61 crystals, our DFT code and VASP agreed within 0.05 eV on a centre and 1 point on a share nine times in ten, but another choice of orbitals often changes a share by 10 to 60% of itself, and typically moves a centre by 0.1 eV, or by 0.3 for an early metal's d and 0.7 for a metal's p."}, "notes": ["Our DFT code projects the states on free atoms' orbitals, made orthogonal by Löwdin's method, and our own script averages over energy, so counts and shares are approximate.", "A shell's centre is the mean energy of the middle 80% of its filled states, over all its element's atoms, and its marks are the means around their 10% and 90% points. Its count includes its share of the bonds, so a formally empty shell has one too.", "Energies are from the valence-band top, and states are counted down to −12 eV, or −17 for C 2p, P 3p and Br 4p. A shell may have gaps between its marks, so its centre is a mean and needn't be a level. Weight in a distant band can pull a mark far out, and the centre too.", "The shares of the highest filled and the lowest empty state are means over any states that are degenerate with them. Those within 0.3 eV can differ, since a flatter band nearby can outweigh that state.", "The rest of the states lies in shells that aren't named, such as most elements' outer s, or in no orbital, as between the atoms.", "These states are calculated without spin–orbit coupling, which would split Br 4p.", "The remaining notes are on the crystal's structure and ground state.", "In a crystal of molecules, the gap in r²SCAN+rVV10 was typically 35 to 45% narrower than by G₀W₀ in our tests."], "structure": {"cell": {"a": 16.668, "b": 7.392, "c": 9.522, "beta": 105.47}, "sites": [["C", "4i", 0.0755, 0, 0.2674], ["C", "4i", 0.0766, 0, 0.6666], ["C", "4i", 0.2591, 0, 0.7875], ["C", "4i", 0.3913, 0, 0.036], ["C", "8j", 0.038, 0.1637, 0.2851], ["C", "8j", 0.0382, 0.1644, 0.6816], ["C", "8j", 0.1421, 0.3367, 0.0256], ["C", "8j", 0.2085, 0.3357, 0.15], ["H", "4i", 0.136, 0, 0.245], ["H", "4i", 0.4437, 0, 0.1322], ["H", "8j", 0.0693, 0.2903, 0.2771], ["H", "8j", 0.0673, 0.2909, 0.6639], ["H", "8j", 0.1159, 0.21, 0.9768], ["H", "8j", 0.1797, 0.1615, 0.5494], ["H", "8j", 0.2348, 0.2093, 0.2], ["P", "4i", 0.1752, 0, 0.6251], ["Br", "4i", 0.3228, 0, 0.4513]], "relaxed_in": "r²SCAN+rVV10", "starting_structure": "a measured one from the Crystallography Open Database"}, "values": {"filled_shells": {"C 2p": {"electrons_per_atom": 3.1, "centre_eV": null, "lower_mark_eV": null, "upper_mark_eV": -1.3}, "H 1s": {"electrons_per_atom": 0.7, "centre_eV": -5.67, "lower_mark_eV": -9.5, "upper_mark_eV": -3.2}, "P 3p": {"electrons_per_atom": 2.8, "centre_eV": null, "lower_mark_eV": null, "upper_mark_eV": -2.7}, "Br 4p": {"electrons_per_atom": 5.7, "centre_eV": -0.26, "lower_mark_eV": -0.8, "upper_mark_eV": -0.1}}, "shares_within_0.3_eV_of_the_valence_band_top_percent": {"Br 4p": 90, "C 2p": 6, "P 3p": 2, "H 1s": 1, "the rest": 2}, "shares_within_0.3_eV_of_the_conduction_band_bottom_percent": {"C 2p": 80, "P 3p": 5, "H 1s": 5, "Br 4p": 1, "the rest": 9}, "shares_of_the_highest_filled_state_percent": {"Br 4p": 86, "P 3p": 8, "C 2p": 4, "the rest": 1}, "shares_of_the_lowest_empty_state_percent": {"C 2p": 76, "H 1s": 8, "P 3p": 7, "Br 4p": 1, "the rest": 8}}, "ground_state": {"method": "r²SCAN+rVV10", "program": "our DFT code", "energy_above_hull_meV_per_atom": 174, "magnetic_order": "none"}, "notes_on_the_results": {"notes": ["Part of C 2p lies far down, among the s bands, which pull its lower mark down to −11.2 eV, and can pull its centre too, which comes out at −5.10 eV, so neither is given as a value.", "Part of P 3p lies far down, among the s bands, which pull its lower mark down to −9.6 eV, and can pull its centre too, which comes out at −5.60 eV, so neither is given as a value."]}, "run_times": {"this_property": ["Our DFT code, r²SCAN+rVV10 single point with density of states (52 atoms, 48 k-points, 486-point k-mesh for the density of states): 83 s on 16 vCPUs (AMD EPYC)."]}}